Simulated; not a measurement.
{"formula": "In2S3", "space_group": "I4_1/amd", "property": "point defect", "of": {"defect": "In vacancy", "site": ["In", "8e", 0, 0.25, 0.2045]}, "method": {"name": "r²SCAN supercell at one k-point, searched from several starting structures in PBEsol, corrected for its size, and set against HSE06's band edges", "program": "VASP 6.6.1, with our DFT code for the band edges and the permittivity, and pydefect 0.10.1 for the correction", "known_error": "This sort of defect wasn't checked systematically, but donors' levels deeper than 0.1 eV were 0.4 eV from measured ones on average, and anion vacancies' 0.6 eV; formation energies were 0.5 eV off for Schottky and Frenkel pairs, nearly all in halides, and a like calculation of neutral oxygen vacancies was 0.8 eV off."}, "notes": ["At a charge of −1 or above, the vacancy's holes can bond the anions around it in many ways. So further starting structures brought those anions together, or moved one towards the empty site. The most promising new structures, if any, were also relaxed in r²SCAN, and count where it finds them clearly lower. A still lower one isn't ruled out.", "Only the nearest neighbours are listed, so longer bonds may be left out.", "The remaining notes are on the crystal's structure and ground state.", "The gap in r²SCAN is typically 20 to 30% too narrow, by our tests."], "caution": "Some of these results are doubtful; see the notes after them.", "values": {"host_band_gap_eV": 1.87, "stable_charges": [3, 1, -3], "transition_levels": [{"charges": "+3/+1", "above_valence_band_eV": 0.81, "below_conduction_band_eV": 1.06}, {"charges": "+1/-3", "above_valence_band_eV": 1.15, "below_conduction_band_eV": 0.71}], "formation_energy_with_fermi_level_at_valence_band_top_eV": {"+3": -0.81, "+2": 0.23, "+1": 0.81, "0": 2.18, "-1": 3.48, "-3": 5.42}, "formation_energy_with_fermi_level_in_mid_gap_eV": 1.74, "growth_for_these_energies": {"favours_the_defect": "most", "chemical_potentials_from_elements_at_0_K_eV": {"In": -1.92}, "in_equilibrium_with": ["elemental S"]}, "opposite_growth": {"chemical_potentials_from_elements_at_0_K_eV": {"In": -0.38}, "in_equilibrium_with": ["solid InS from the Materials Project"], "adds_to_formation_energy_eV": 1.54}, "capture_of_a_carrier": {"charge_before": 2, "captures": "hole", "zero_phonon_line_eV": 1.04, "relaxation_energy_eV": 1.15, "mean_phonon_energy_meV": null, "huang_rhys_factor": null, "classical_barrier_to_nonradiative_capture_eV": null, "emission_peak_if_radiative_eV": null, "emission_width_at_300_K_eV": null}}, "structure": {"origin_choice": 2, "cell": {"a": 7.678, "c": 32.653}, "sites": [["In", "8c", 0, 0, 0], ["In", "8e", 0, 0.25, 0.2045], ["In", "16h", 0, 0.018, 0.6679], ["S", "16h", 0, 0.0066, 0.7493], ["S", "16h", 0, 0.0118, 0.0778], ["S", "16h", 0, 0.0217, 0.4129]], "relaxed_in": "r²SCAN", "starting_structure": "a measured one from the Crystallography Open Database"}, "ground_state": {"method": "r²SCAN", "program": "our DFT code", "energy_above_hull_meV_per_atom": 0, "magnetic_order": "none"}, "notes_on_the_results": {"notes": ["Charges from +3 to −3 were calculated, in a supercell of 80 atoms whose images lie 10.9 Å apart. There, at one mean-value k-point, away from Γ, VASP relaxed 39 defect structures with PBEsol, and then, with r²SCAN, the best at each charge that the defect held. A relaxation stops, often at its first step in the second functional, once it is predicted to gain under 4 meV more in the first or 8 meV in the second, and that gain is counted. One that runs out of steps may have up to 50 meV left. The size correction (after Kumagai and Oba) uses a static permittivity of 12.2 to 12.8 by axis. Of three sites it is on the one that is lowest at a charge of −3, by 1.51 and 1.51 eV in PBEsol. Its other charges were started only there, and on another site its levels may differ.", "Aligned by the mean electrostatic potential, HSE06's valence-band top lies 0.39 eV below r²SCAN's, and its conduction-band bottom 0.08 eV above r²SCAN's, whose gap is 1.40 eV with the supercell's settings. Unless it is said below, a deep level stays put while those edges move, so its depth changes by that edge's shift.", "The level (+3/+1) takes more than one electron at once (negative U), and there the charge +2 lies 0.23 eV higher. The level (+1/−3) takes more than one electron at once (negative U), and there the charge 0 lies 0.22 eV higher, −1 lies 0.37 eV higher and −2 lies 0.69 eV higher.", "At a charge of −3, its 4 nearest S (at first 2.49 Å away) move by under 0.05 Å on average. At a charge of +1, one S atom nearby moves 2.4 Å, into the empty site, and then has 2 S at 2.07 Å. At a charge of +3, one S atom nearby moves 2.2 Å, into the empty site, and then has 2 S at 2.00 to 2.08 Å, while one other S atom moves 2.1 Å towards the site, and 4 atoms have between them formed 3 S–S bonds of 2.00 to 2.08 Å.", "At a charge of −1 it or the atoms near it can rearrange, but the best such structure that was found misses being stable by 0.37 eV where it comes nearest: one S atom nearby moves 1.6 Å towards the site, and then has 1 S at 2.07 Å.", "At a charge of +2 the defect can capture a hole from the valence-band top, which frees 1.04 eV. The atoms then rearrange, by 17.4 amu^½ Å in mass-weighted distance, and give 1.15 eV to phonons, which is more than that, so it gives off no light. An atom moves by 1.5 Å or more, so that distance is too long if a like site lies nearer. By the forces that set off that motion, the phonons' mean energy is 6 meV, and so the Huang–Rhys factor is 180. The two states' parabolas cross 0.00 eV up, which is the classical barrier to capture without light. Any error in HSE06's gap passes into these energies. This capture is at the level (+3/+2), 1.04 eV above the valence-band top and 0.83 eV below the conduction-band bottom. That isn't among the levels above, since the state at a charge of +2 misses being stable by 0.23 eV where it comes nearest. In that state, with one unpaired electron and 77% of the atoms' spin on three S, one S atom nearby moves 2.5 Å, into the empty site, and then has 2 S at 2.00 Å. One pair of parabolas doesn't describe so long a move, so the phonons' energy, the Huang–Rhys factor and the barrier can't be trusted. The hole is taken from its band's edge, though by this method it first traps itself in this crystal, by 0.33 eV, which would lower the zero-phonon line by as much. In our tests in GaN, this method's emission peaks were 0.15 to 0.9 eV too low.", "These numbers aren't settled, and are only for information. With the Fermi level at the valence-band top, the formation energy came out at 4.96 eV at a charge of −2.", "With the Fermi level less than 0.27 eV above the valence-band top, or less than 0.06 eV below the conduction-band bottom, its energy is below zero, so it would form until it had pushed the Fermi level back."]}, "run_times": {"this_property": ["Our DFT code, r²SCAN single point (40 atoms, 9 k-points): 25 s on 4 vCPUs (Intel Xeon Platinum 8259CL).", "Our DFT code, HSE06 single point with band energies (40 atoms, 9 k-points, bands at 1 k-point): 75 s on 32 vCPUs (AMD EPYC).", "Our DFT code, r²SCAN single point with band energies (40 atoms, 25 k-points, bands at 4 k-points): 55 s on 4 vCPUs (Intel Xeon Platinum 8259CL).", "Our DFT code, r²SCAN DFPT Γ-point phonons, permittivity and Born charges with their ground state (40 atoms, 25 k-points, further k-points of its own for the field's response): 10 s on one H100 GPU.", "pydefect, finite-size charge corrections, 45 runs: 1 to 4 s each on 4 vCPUs, summing to 1.9 min.", "Its runs, timed or not, include those on the perfect crystal, and any on an element, but not those behind its hull of competing phases."]}}